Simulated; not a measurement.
{"formula": "KAuPuS3", "space_group": "Cmcm", "property": "altermagnetism and spin splitting", "method": {"name": "r²SCAN+rVV10", "program": "dft", "known_error": "Its classing of a given order agreed with a second analysis for all 137 antiferromagnets in our tests, so it is as sure as the calculated order and structure."}, "notes": ["These values belong to the calculated collinear order, which may well not be the real one, and another order would have others.", "The values leave out spin–orbit coupling.", "The remaining notes are on the crystal's structure and ground state.", "A partly filled 5f shell has several states in r²SCAN, and a calculation can end in one that is up to 0.1 eV per atom above the lowest, with another gap and another ranking of the magnetic orders.", "The moments on plutonium are the spins alone, without the orbital moment, which opposes the spin and is usually as large or larger. The real moments on plutonium, and their order, may be quite different, or they may vanish. With five 5f electrons plutonium's real moment is about 1 μB at most, and with six it is zero, so a larger spin here doesn't mean a larger real moment.", "r²SCAN puts the filled 5f levels of plutonium too high and the empty ones too low, so the real gap may be much wider than r²SCAN's.", "r²SCAN+rVV10 can choose the wrong magnetic order, or give one to a crystal that really has none."], "caution": "The crystal's structure or ground state is in some doubt; see the notes after the results.", "structure": {"cell": {"a": 4.083, "b": 13.878, "c": 10.33}, "sites": [["K", "4c", 0, 0.2654, 0.25], ["Au", "4c", 0, 0.5686, 0.25], ["Pu", "4a", 0, 0, 0], ["S", "4c", 0, 0.9418, 0.25], ["S", "8f", 0, 0.3725, 0.5347]], "relaxed_in": "r²SCAN+rVV10", "starting_structure": "a calculated one from the Alexandria database"}, "values": {"is_altermagnet": false, "largest_spin_moment_within_a_sphere_μB": 4.13, "best_other_order_less_best_altermagnet_meV_per_magnetic_atom": -28}, "ground_state": {"method": "r²SCAN+rVV10", "program": "dft", "energy_above_hull_meV_per_atom": 5, "magnetic_order": "antiferromagnetic", "kind_of_order_is_decided_in_this_method": false}, "notes_on_the_results": {"notes": ["In the calculated order, spins are parallel out to 6.58 Å, and opposed in all of the Pu–Pu pairs at 7.23 Å and in none at 8.17 Å. The real crystal's pattern can be another.", "It isn't an altermagnet, since a translation takes one spin's atoms to the other's, which makes the two spins' bands the same at every k-point. Of the orders that were searched, the best altermagnet lies 28 meV per Pu higher. That compares the best order of each sort on the structure and k-points of the search's rougher runs, and so leaves out what each gains by relaxing.", "The remaining notes are on the crystal's structure and ground state.", "The magnetic order is undecided, since the lowest states are too close to rank with confidence."]}}